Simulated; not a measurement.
{"formula": "HfGeSe3", "space_group": "Pnma", "property": "electric field gradients and quadrupole couplings", "method": {"name": "r²SCAN+rVV10", "program": "dft", "known_error": "In our tests on 74 crystals, 83 quadrupole couplings of various elements lay typically 10% from the measured ones, and within 25% four times in five, though small ones can be far off."}, "notes": ["The gradients are for atoms at rest. Vzz is the tensor's principal value of largest size. A coupling is the size of eQVzz/h, for the isotope's tabulated quadrupole moment Q (Stone, IAEA, INDC(NDS)-0833, 2021). A site's number counts its element's sites in the structure's order.", "Spin–orbit coupling is left out, which can move the gradients at and beside Hf. In our tests it moved some heavy elements' by next to nothing, and Bi's in Bi₂Se₃ by over half."], "caution": "Some of these results are doubtful; see the notes after them.", "structure": {"cell": {"a": 9.714, "b": 3.744, "c": 14.292}, "sites": [["Hf", "4c", 0.1556, 0.25, 0.0486], ["Ge", "4c", 0.0695, 0.25, 0.6546], ["Se", "4c", 0.0158, 0.25, 0.8875], ["Se", "4c", 0.1714, 0.25, 0.4872], ["Se", "4c", 0.2746, 0.25, 0.2151]], "relaxed_in": "r²SCAN+rVV10", "starting_structure": "a calculated one from the Alexandria database"}, "values": {"sites": {"Hf": {"Vzz_1e21_V_per_m2": -4.61, "asymmetry": 0.46, "isotope": "177Hf", "quadrupole_coupling_size_MHz": 376, "highest_NQR_line_MHz": 78.8}, "Ge": {"Vzz_1e21_V_per_m2": -4.85, "asymmetry": 0.39, "Vzz_axis": "at 50° to its shortest bond (to Se)", "isotope": "73Ge", "quadrupole_coupling_size_MHz": 23.0, "highest_NQR_line_MHz": 3.79}, "Se1": {"Vzz_1e21_V_per_m2": -1.41, "asymmetry": 0.95}, "Se2": {"Vzz_1e21_V_per_m2": 17.3, "asymmetry": 0.03}, "Se3": {"Vzz_1e21_V_per_m2": -19.8, "asymmetry": 0.42}}}, "ground_state": {"method": "r²SCAN+rVV10", "program": "dft", "energy_above_hull_meV_per_atom": 14, "magnetic_order": "none"}, "notes_on_the_results": {"notes": ["By Löwdin's projections, Ge's p orbital along the axis of Vzz holds 0.74 electrons, and the two across it 0.61 each on average. These counts move charge from anions to cations, so they compare only between sites with like neighbours, and to about 0.03 electron. In our tests an imbalance of under 0.2 electron followed the gradient poorly.", "Where the asymmetry is near 1, Vzz's sign and axis say little.", "The remaining notes are on the crystal's structure and ground state.", "At its size, the gap in r²SCAN+rVV10 is typically 20 to 40% too narrow, by our tests, and can be under half the real one."]}, "run_times": {"this_property": ["r²SCAN+rVV10 single point with electric field gradients (20 atoms, 72 k-points): 20 s on 16 vCPUs (AMD EPYC).", "r²SCAN+rVV10 single point (20 atoms, 72 k-points): 25 s on 16 vCPUs (AMD EPYC).", "Together these used 12 vCPU-minutes."]}}